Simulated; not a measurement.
{"formula": "VFeIr6", "space_group": "P4/mmm", "property": "magnetic ground state among collinear orders", "method": {"name": "r²SCAN", "program": "dft", "known_error": "On metals of V to Ni other than oxides and halides in our tests, it told rightly whether a magnet has a net moment or is an antiferromagnet in 82 of 96, made strong magnets' net moments 14% too large on average, and gave moments to 13 of 22 that have no magnetic order. Its competing phases and elements may have used any of our builds. Put on one zero, their energies agreed within 0.13 meV per atom in nine of ten, but about one magnetic run in fifty ended in another state."}, "notes": ["The moments are spins alone, and a site's is that within a sphere whose radius is about 0.4 of its atom's shortest bond.", "A label such as Ir3 counts that element's sites, in the structure's order.", "The values with spin–orbit coupling rest on a further run, with no atom moved and the spins started along c. All the others leave it out.", "r²SCAN puts the magnetic metals Cr, Fe and Co too low in energy beside many of their compounds, so one that has been made can seem unstable, most of all where that element is among its competing phases.", "Plain r²SCAN's moments in the antiferromagnetic metals that we tested were about right where the measured ones are large, but 1 to 2 μB too high where those are about 2 μB or less. Plain r²SCAN also gives moments, small or large, to many metals that have no magnetic order."], "caution": "Some of these results are doubtful; see the notes after them.", "structure": {"cell": {"a": 3.806, "c": 7.628}, "sites": [["V", "1a", 0, 0, 0], ["Fe", "1b", 0, 0, 0.5], ["Ir", "1c", 0.5, 0.5, 0], ["Ir", "1d", 0.5, 0.5, 0.5], ["Ir", "4i", 0, 0.5, 0.2463]], "relaxed_in": "r²SCAN", "starting_structure": "a calculated one from the Alexandria database"}, "values": {"magnetic_order": "antiferromagnetic", "kind_of_order_is_decided_in_this_method": true, "net_moment_μB_per_formula_unit": 0.0, "site_moments_μB": {"Fe": [3.29, -3.29], "Ir3": [0.03, -0.03, 0.0]}, "with_spin_orbit": {"sizes_of_spin_moments_μB": {"Fe": 3.28}}, "without_it_on_the_same_k_points": {"sizes_of_spin_moments_μB": {"Fe": 3.3}}, "list_of_orders": [{"order": "the ground state's order (spins opposed in half of the Fe–Fe pairs at 3.81 Å and all at 7.61 Å)", "energy_meV_per_magnetic_atom": -15.5}, {"order": "spins opposed in half of the Fe–Fe pairs at 3.81 Å and none at 7.61 Å", "energy_meV_per_magnetic_atom": -10.4}, {"order": "spins opposed in none of the Fe–Fe pairs at 3.81 Å and all at 7.61 Å", "energy_meV_per_magnetic_atom": -0.6}, {"order": "parallel spins", "energy_meV_per_magnetic_atom": 0}, {"order": "spins opposed in all of the Fe–Fe pairs at 3.81 Å and none at 7.61 Å", "energy_meV_per_magnetic_atom": 25}]}, "ground_state": {"method": "r²SCAN", "program": "dft", "energy_above_hull_meV_per_atom": 10}, "notes_on_the_results": {"notes": ["By their coarse meshes of k-points, the list's energies can be several meV off.", "Spins are opposed in half of the Fe–Fe pairs at 3.81 Å and in all at 5.38 Å. The spins form alternating (101) layers, 3.4 Å apart.", "This is the lowest state found from seven collinear starts. The list's distances and energies, per Fe, are from rougher runs with fewer k-points, on the structure relaxed from parallel spins. With the two compared states relaxed and with the full k-points, this state lies 11.8 meV per Fe below parallel spins. The list leaves out further states, from +48 up."]}}